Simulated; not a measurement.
{"formula": "Eu", "space_group": "Cmme", "property": "the elastic constants, and the bulk, shear and Young's moduli", "method": {"name": "small strains, starting from the crystal as relaxed in r²SCAN+D4", "program": "our DFT code", "run_in": "r²SCAN+D4", "as_run": ["Our DFT code strained the relaxed crystal, in r²SCAN+D4."], "by_quantity": ["elastic constant C₁₁, elastic constant C₁₂, elastic constant C₁₃, elastic constant C₃₃, elastic constant C₄₄, elastic constant C₆₆: r²SCAN+D4; in the listed cell's axes, as a mean over any domains of the calculated Cmme structure"], "in_general": "The cell is strained slightly along each independent direction, its atoms are relaxed, and the elastic constants are read from the stresses, in the ground state's own method and magnetic order. The moduli are Hill's means for a dense polycrystal at 0 K. They say how a perfect crystal gives at first, and nothing of when it yields or breaks. Our DFT code, VASP or ABINIT gives the forces and stresses, and our own scripts fit the constants to them. Outside our DFT code they also relax the atoms, and they correct VASP's stress for its cutoff."}, "notes": ["Our DFT code strained the relaxed crystal, in r²SCAN+D4."], "caution": "Some of these results are doubtful; see the notes after them.", "structure": {"cell": {"a": 4.561, "b": 6.129, "c": 6.108}, "sites": [["Eu", "4g", 0, 0.25, 0.2348]], "relaxed_in": "r²SCAN+D4", "starting_structure": "a measured one from the Crystallography Open Database"}, "values": {"bulk_modulus_in_GPa": 16, "shear_modulus_in_GPa": 10, "Young's_modulus_in_GPa": 24}, "notes_on_the_results": {"notes": ["Elastic constants in GPa (atoms relaxed under strains of about 2%, x along a and y in the plane of a and b): C₁₁ = 18.8, C₁₂ = 13.3, C₁₃ = 12.8, C₂₂ = 32.5, C₂₃ = 1.6, C₃₃ = 33.6, C₄₄ = 6.1, C₅₅ = 18.1, C₆₆ = 16.8.", "A polycrystal, by Hill's mean: bulk modulus 15.6 GPa, shear modulus 9.9 GPa, Young's modulus 24.5 GPa, Poisson's ratio 0.24. The crystal is so anisotropic that the mean is only a rough guide, since Reuss's and Voigt's bounds put the shear modulus between 7.8 and 12.0 GPa.", "A scan of these strained cells with the program dftd4 found no sharp step in D4."]}, "run_times": {"this_calculation": ["Our DFT code, r²SCAN+D4 relaxation in a fixed cell for the elastic constants, 7 runs (4 atoms, 2,166 k-points, spin-polarised): from 89 s (1 step) to 6.7 min (5 steps) on 16 vCPUs, summing to 22 min.", "dftd4, D4 dispersion coefficients under strain (4 atoms): 2 s on 4 vCPUs (AMD EPYC).", "Together these used 5.8 vCPU-hours."]}}